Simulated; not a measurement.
{"formula": "Ba2GaGeTe5", "space_group": "Cmc2_1", "property": "orbital make-up of the electronic states", "method": {"name": "r²SCAN+rVV10, with Löwdin's projections of the states", "program": "our DFT code", "known_error": "In our tests on 61 crystals, our DFT code and VASP agreed within 0.05 eV on a centre and 1 point on a share nine times in ten, but another choice of orbitals often changes a share by 10 to 60% of itself, and typically moves a centre by 0.1 eV, or by 0.3 for an early metal's d and 0.7 for a metal's p."}, "notes": ["Our DFT code projects the states on free atoms' orbitals, made orthogonal by Löwdin's method, and our own script averages over energy, so counts and shares are approximate.", "A shell's centre is the mean energy of the middle 80% of its filled states, over all its element's atoms, and its marks are the means around their 10% and 90% points. Its count includes its share of the bonds, so a formally empty shell has one too.", "Energies are from the Fermi level, and states are counted down to −17 eV. A shell may have gaps between its marks, so its centre is a mean and needn't be a level. Weight in a distant band can pull a mark far out, and the centre too.", "Densities of states are of both spins, and are converged to about 5%, except beside narrow peaks and in dips. Those at the Fermi level are averaged over about 0.1 eV, so beside a steep edge they take in its tail.", "The rest of the states lies in shells that aren't named, such as most elements' outer s, or in no orbital, as between the atoms. Most metals' empty p shells aren't projected on, so their neighbours' counts and shares take in part of that weight.", "The empty d shell of Ba is projected on for the shares, and not for the counts.", "The d shell of Ba is wide enough to take in part of the neighbours' states, so its weight at the Fermi level can be too high.", "These states are calculated without spin–orbit coupling, which would split Ba 5p and Te 5p."], "structure": {"cell": {"a": 4.447, "b": 20.724, "c": 13.288}, "sites": [["Ba", "4a", 0, 0.1119, 0], ["Ba", "4a", 0, 0.1247, 0.3862], ["Ga", "4a", 0, 0.4286, 0.2411], ["Ge", "4a", 0, 0.2265, 0.6619], ["Te", "4a", 0, 0.0487, 0.6332], ["Te", "4a", 0, 0.278, 0.0221], ["Te", "4a", 0, 0.3066, 0.3114], ["Te", "4a", 0, 0.3537, 0.691], ["Te", "4a", 0, 0.498, 0.4043]], "relaxed_in": "r²SCAN+rVV10", "starting_structure": "a calculated one from the Alexandria database"}, "values": {"filled_shells": {"Ba 5p": {"electrons_per_atom": 6.0, "centre_eV": -12.96, "lower_mark_eV": -13.2, "upper_mark_eV": -12.2}, "Ga 4s": {"electrons_per_atom": 1.2, "centre_eV": -6.66, "lower_mark_eV": -11.2, "upper_mark_eV": -4.1}, "Ga 4p": {"electrons_per_atom": 1.9, "centre_eV": null, "lower_mark_eV": null, "upper_mark_eV": -1.4}, "Ge 4s": {"electrons_per_atom": 1.8, "centre_eV": -7.43, "lower_mark_eV": -11.3, "upper_mark_eV": -1.4}, "Ge 4p": {"electrons_per_atom": 2.2, "centre_eV": null, "lower_mark_eV": null, "upper_mark_eV": -1.4}, "Te 5s": {"electrons_per_atom": 1.8, "centre_eV": -10.45, "lower_mark_eV": -11.8, "upper_mark_eV": -7.6}, "Te 5p": {"electrons_per_atom": 4.7, "centre_eV": -1.81, "lower_mark_eV": -4.3, "upper_mark_eV": -0.6}}, "states_at_the_fermi_level_per_eV_per_atom": 0.36, "mean_states_per_eV_per_atom_in_ranges_from_the_fermi_level": {"−1.5 to 0 eV": 0.91, "−0.3 to 0 eV": 0.42, "0 to 0.3 eV": 0.27, "0 to 1.5 eV": 0.088}, "shares_at_the_fermi_level_percent": {"Te 5p": 73, "Ge 4s": 12, "Ge 4p": 5, "Ba 5d": 5, "Ga 4p": 2, "Te 5s": 1, "Ga 4s": 1, "the rest": 3}, "states_at_the_fermi_level_per_eV_per_atom_of_its_element": {"Ba 5d": 0.075, "Ga 4s": 0.022, "Ga 4p": 0.055, "Ge 4s": 0.38, "Ge 4p": 0.17, "Te 5s": 0.006, "Te 5p": 0.47}}, "ground_state": {"method": "r²SCAN+rVV10", "program": "our DFT code", "energy_above_hull_meV_per_atom": 81, "magnetic_order": "none"}, "notes_on_the_results": {"notes": ["Part of Ga 4p lies far down, among the s bands, which pull its lower mark down to −10.8 eV, and can pull its centre too, which comes out at −4.55 eV, so neither is given as a value.", "Part of Ge 4p lies far down, among the s bands, which pull its lower mark down to −10.4 eV, and can pull its centre too, which comes out at −3.61 eV, so neither is given as a value.", "Within 1.5 eV of the Fermi level the density of states, per eV and atom and averaged over about 0.1 eV, is highest (1.34) at −1.15 eV. It stays above half of that from −2.28 to −0.53 eV, which reaches beyond those 1.5 eV. Unaveraged, it is under 0.002, as in a gap or a very light band, from about +0.59 to +0.99 eV."]}, "run_times": {"this_property": ["Our DFT code, r²SCAN+rVV10 single point with density of states, 2 runs (18 atoms, 192 k-points, 1,125-point k-mesh for the density of states): 5.8 to 6.4 min each on 16 vCPUs (Intel Xeon).", "Of these, the runs added for the analysis of the shells (methods run: r²SCAN+rVV10) used 93 vCPU-minutes.", "Of these, the runs added for the analysis of the Fermi level (methods run: r²SCAN+rVV10) used 1.7 vCPU-hours.", "A calculation may also rest on runs that weren't added for it."]}}